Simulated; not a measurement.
{"formula": "AgPdF3", "space_group": "P2_1/m", "property": "electronic permittivity and Born charges", "method": {"name": "HSE06 perturbation theory, with the ions held, on the structure from r²SCAN", "program": "dft", "known_error": "In our tests of HSE06 on 19 crystals without moments, the electronic permittivity was typically 2% from the measured one, and at worst 35% too low."}, "notes": ["The indices and the reflectance, at normal incidence, hold well below the gap and above the vibrations, and the polarisability is by Clausius and Mossotti's relation. A single permittivity is a mean over directions, and the single index and the reflectance follow from the mean electronic permittivity. The principal indices are listed lowest first, and the birefringence is their spread.", "Tensors have x along a and y in the plane of a and b, and a Born tensor is that of the atom at its site's listed position, with a row for each direction of the field. An element's sites are numbered in the structure's order.", "The structure's stability wasn't tested in HSE06.", "The remaining notes are on the crystal's structure and ground state.", "r²SCAN puts Cu's and Ag's filled d levels too high, so such a compound's gap is typically 1 to 2 eV too narrow, and can close."], "caution": "Some of these results are doubtful; see the notes after them.", "values": {"electronic_permittivity": 3.53, "refractive_index": 1.88, "principal_refractive_indices": [1.782, 1.918, 1.93], "birefringence": 0.148, "reflectance_below_the_gap": 0.093, "electronic_polarisability_Å3_per_formula_unit": 7.69, "electronic_permittivity_tensor": [[3.38, 0, -0.25], [0, 3.73, 0], [-0.25, 0, 3.47]], "born_charges_e": [{"site": "Ag", "mean": 1.47, "tensor": [[1.45, 0, -0.12], [0, 1.46, 0], [-0.07, 0, 1.5]]}, {"site": "Pd", "mean": 1.79, "tensor": [[1.85, -0.48, -1.09], [-0.72, 1.81, -0.88], [-1.02, -0.55, 1.72]]}, {"site": "F1", "mean": -0.99, "tensor": [[-0.47, 0, -0.2], [0, -1.87, 0], [-0.21, 0, -0.63]]}, {"site": "F2", "mean": -1.14, "tensor": [[-1.41, -0.1, 0.71], [-0.08, -0.7, 0.01], [0.65, -0.17, -1.3]]}]}, "structure": {"cell": {"a": 4.33, "b": 6.733, "c": 4.87, "beta": 96.83}, "sites": [["Ag", "2e", 0.3366, 0.25, 0.413], ["Pd", "2a", 0, 0, 0], ["F", "2e", 0.8316, 0.25, 0.8203], ["F", "4f", 0.2878, 0.5182, 0.7202]], "relaxed_in": "r²SCAN", "starting_structure": "a calculated one from the Alexandria database"}, "ground_state": {"method": "r²SCAN", "program": "dft", "energy_above_hull_meV_per_atom": 7, "magnetic_order": "none"}, "notes_on_the_results": {"notes": ["Where the gap without exact exchange is narrow or closed, as it is here, HSE06's electronic permittivity can be far off."]}, "run_times": {"this_property": ["HSE06 single point (10 atoms, 60 k-points): 33 s on 16 vCPUs (Intel Xeon).", "HSE06 DFPT permittivity and Born charges with their ground state (10 atoms, 60 k-points, further k-points of its own for the field's response): 3.8 min on 16 vCPUs (Intel Xeon).", "Together these used 70 vCPU-minutes."]}}